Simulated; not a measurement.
{"defect": "one of the stack's own Si–Si bonds", "passivant": "2 F", "place": "0.2 Å into the amorphous SiO₂ from interface 2, Si(001) under SiO₂", "stack": "SiO₂ on Si(001)", "series": ["the passivants of one bond (at Si6–Si144, one of the stack's own Si–Si bonds) in a stack of SiO₂ on Si(001), by the passivant"], "model": "The clean cell has 258 atoms and is 12.2 × 12.2 Å in the plane. It repeats 18 Å of Si and 12 Å of amorphous SiO₂, with no vacuum. In the plane the Si has r²SCAN's lattice constant (a = 5.444 Å). The film is one small, fully bonded network of about 2.3 g/cm³, which stands in for the glass. The channel's atoms with one, two and three bonds to O number 2, 6 and 2 at interface 1, and 4, 5 and 2 at interface 2. The cell is one of 48 networks that were annealed by switching bonds under a model of springs, with six H atoms on chosen sorts of site. The learned potential PET-MAD relaxed the lowest, and r²SCAN chose among eight for a low energy, a clean gap, a small field in the channel and a usual density. The cell was aged until 47 anneals and pushes with PET-MAD proposed nothing that r²SCAN put 0.01 eV lower. r²SCAN then relaxed its atoms and its period. A real interface has many local structures, and this is only one.", "method": "Plane-wave PAW DFT in our DFT code, with waves that fade out about a cutoff of 510 eV and end at 561, the one k-point (¼, ¼, ¼) and 0.01 eV of Gaussian smearing. The meta-GGA r²SCAN and the screened hybrid HSE06 each relaxed all the atoms, at a fixed lattice. The learned potential PET-MAD, which knows no charge, relaxed 44 starts of the bare defect and 54 with the passivant, and proposed their forms. Rough neutral single points, and then the relaxed states' orbitals, suggested which charges could be stable with the Fermi level between about -1.6 and 2.7 eV on HSE06's scale below. No charge past ±4 was tried, nor past ±2 in a cell that differs from the clean one only by an O atom or an added H. r²SCAN relaxed the likeliest forms, and any that were built by rule, with the charge +2, +1 or 0 when bare and 0 with the passivant. In each charge that the bare defect or the passivated one held, it also relaxed any new form among the lowest two that another learned potential found from those forms and 32 or more distortions. For the bare and the passivated defect that search had two rounds, whose starts and forms are counted together, repeats included. The second had more and other distortions, and handed up to twice as many forms to r²SCAN. HSE06 relaxed the lowest of them, and further starts. Each charge's lowest state was then solved again with a free spin and a search for lower electronic states. A charge counts only if it stays at the defect, and its periodic images are removed by this study's own solution of Komsa and Pasquarello's model for layered dielectrics. The single points are only of the charges that HSE06 holds. So small a cell can't show a shallow level. A layer's band edges are calculated apart, in the same functional on a k-mesh, and lined up by the potential at its inner atoms. They are the bulk material's, and lack a thin layer's confinement, though a monolayer's are those of the lone sheet. A crystal's have r²SCAN's shift from spin–orbit coupling, which nothing else has, and a glass's lie in the tails of its bands. No energy has vibrations or temperature.", "known_errors": "Against 10 measured activation energies of H₂'s reaction with dangling bonds and of the H's loss, with zero-point terms, HSE06 was 0.35 eV off on average (16% of their size). That missed our marks, but beat predicting no change between like cases. The others' mean misses were: HISS 0.36 eV (17%), r²SCAN 0.39 eV (18%). At the Si and Ge of a channel, its barriers counted from H₂ in the gas were on average 0.33 eV too low (21%), and its energies to free an H atom 0.48 eV too high (18%). Some of the measured barriers count from H₂ dissolved in the oxide, which could move that first error by 0.1 eV (6%) either way. Those are all in Si, SiGe, SiC or SiO₂, and no other material's, passivant's or step's energy was checked. r²SCAN's anharmonic X–H stretches were on average 2.6% from 12 measured ones, some of them on free surfaces. That failed our check, as it did no better between like cases than predicting no change. Against 10 measured levels of dangling bonds at Si and SiC under SiO₂, HSE06 was 0.58 eV off on average (28% of the gap). That failed our check, as it did no better between like cases than predicting no change. On Si its +1/0 levels were on average 0.31 eV too low (28%), and its 0/−1 levels 0.13 eV too high (12%). On SiC those of a C adatom over a second-layer C, which may not be the measured centre, were 2.01 eV too high (62%). Against 46 measured levels of main-group defects in bulk crystals, placed in the middle of such stacks' channels, HSE06 gave a value for 43, and was 0.13 eV off on average (7% of the gap). That missed our marks, but beat predicting no change between like cases. Against 24 measured levels of transition metals placed likewise, HSE06 was 0.18 eV off on average (13% of the gap). That passed our check. Against 9 measured levels in insulators, which are less surely assigned, HSE06 gave a value for 7, and was 0.54 eV off on average (8% of the insulator's calculated gap), mostly too low. That missed our marks, but beat predicting no change between like cases. Against 36 measured valence offsets at insulators, HSE06 was 0.73 eV off on average (36% of their size), mostly too low. That missed our marks, but beat predicting no change between like cases. HSE06's isotropic hyperfine couplings were a median of 22% from 9 measured ones. That missed our marks, but beat predicting no change between like cases. This stack's HSE06 barrier for holes from Si into amorphous SiO₂, as a mean over its interfaces, is 0.74 eV (17%) under the median of 4 laboratories' measurements. This stack's HSE06 barrier for electrons from the valence edge of Si into amorphous SiO₂, as a mean over its interfaces, is 0.49 eV (12%) under the median of 2 laboratories' measurements. A 4×4 k-mesh moved r²SCAN's formation energies of seven defects by up to 0.03 eV (about 1%) in a stack on Si that is 12 Å wide, and a Si vacancy's by 0.18 eV (about 5%) in one of 11 Å. The search for forms had one round unless the method says two, and it can miss a lower one, above all in a glass. After one round, a harder search put some charge over 0.1 eV lower in r²SCAN in 18 of 70 random defects, by 0.55 eV on average (19% of those formation energies) and up to 1.3. After two, a third round did so in 8 of 50 others, by 0.47 eV on average (23% of those formation energies) and up to 1.0. A state with fewer than two unpaired electrons had our DFT code's light search for lower electronic states, and its standard one lowered none of 180 such states. In 139 defects, VASP's r²SCAN levels on the same structures differed by 0.02 eV on average (0.8% of the first layer's HSE06 gap). In 73 cases drawn at random, a wider search from another seed found a passivated form over 0.1 eV lower in r²SCAN for 21, by up to 3.44 eV (74% of its binding energy). In 69 cases, VASP's r²SCAN binding energy on the same structures differed by 0.03 eV on average (0.5%).", "notes": ["The lone interstitial: In HSE06's charge +1 it brings the new bonds Si79–F259 and Si81–F259. In HSE06's charge −1 it brings the new bond Si81–F259.", "Bare: Other charges were tried only in r²SCAN, which gave none that HSE06 took up. This cell can't show a shallow level.", "Bare: The defect may have further levels in its own layer's wider gap, since a charge whose orbital lies in the bands of Si can't be kept on it here.", "With the passivant: No other charge was run, as no form had an orbital at the defect that could take one in that range. This cell can't show a shallow level.", "With the passivant: The defect may have further levels in its own layer's wider gap, since a charge whose orbital lies in the bands of Si can't be kept on it here."], "conventions": "Edges, levels and orbitals count from each functional's own valence edge of Si, where that layer comes nearest to the bare defect, though a lone interstitial inside that layer counts from the edge at its own place. A built-in field makes that edge vary with depth, which moves any energy that changes the charge. A binding energy is what it takes to remove the passivant, and a reaction energy is negative where passivation gives energy off. An energy at an edge or at mid-gap has the Fermi level there in Si, and each defect in its lowest held charge. Atoms keep their numbers in the clean stack, added ones follow those, and z runs across the layers. Each near atom is at its periodic image nearest the defect, so a bond may cross the cell's edge. An IAO charge is an atom's charge in our DFT code's intrinsic atomic orbitals.", "band_edges_eV": {"HSE06": {"Si": {"valence": 0.0, "conduction": 1.13}, "amorphous SiO₂": {"valence": -3.86, "conduction": 3.61}}, "HISS": {"Si": {"valence": 0.0, "conduction": 1.41}, "amorphous SiO₂": {"valence": -4.38, "conduction": 4.17}}, "TASK": {"Si": {"valence": 0.0, "conduction": 1.0}, "amorphous SiO₂": {"valence": -3.65, "conduction": 4.84}}, "r²SCAN": {"Si": {"valence": 0.0, "conduction": 0.76}, "amorphous SiO₂": {"valence": -3.27, "conduction": 3.1}}, "G₀W₀ from HSE06, in the bulk crystal, on HSE06's scale, with no like correction to the defect's levels": {"known_error": "G₀W₀'s edges aren't shown to be better than the hybrids'. It has no vertex terms or vibrations, its gap of Si is 1.41 eV, or 26% over the 1.12 measured at room temperature, and a start from r²SCAN made seven crystals' gaps 6 to 15% narrower.", "Si": {"valence": -0.55, "conduction": 0.86}}}, "binding_energy_eV": {"against 2 free F atoms": {"with both in charge 0": {"HSE06": 8.83, "HISS": 9.0, "r²SCAN": 9.4}, "at the valence edge": {"HSE06": 8.83, "HISS": 9.0, "r²SCAN": 9.4}, "at mid-gap": {"HSE06": 8.83, "HISS": 9.0, "r²SCAN": 9.4}, "at the conduction edge": {"HSE06": 8.83, "HISS": 9.0, "r²SCAN": 9.4}}, "against 2 separate atoms of interstitial F, as found at one place 7.0 Å into the Si": {"at the valence edge, where HSE06 gives that the charge +1": {"HSE06": 2.49, "r²SCAN": 3.12}, "at mid-gap, where HSE06 gives that the charge +1": {"HSE06": 3.62, "r²SCAN": 3.88}, "at the conduction edge, where HSE06 gives that the charge −1": {"HSE06": 3.6, "r²SCAN": 3.98}}}, "reaction_energy_at_mid-gap_eV": {"exchanging atoms with F₂ molecules": {"HSE06": -7.27, "HISS": -7.7, "r²SCAN": -7.69}, "from 2 HF, giving off H₂": {"HSE06": -1.46, "HISS": -1.62, "r²SCAN": -2.06}}, "effect on the gap of Si": {"bare, it is neutral across the gap; with the passivant, it is neutral across the gap": ["HSE06", "HISS", "r²SCAN"]}, "lowest_held_charges_as_the_Fermi_level_rises_through_that_gap": {"bare": {"HSE06": ["0"], "HISS": ["0"], "TASK": ["0"], "r²SCAN": ["0"]}, "passivated": {"HSE06": ["0"], "HISS": ["0"], "r²SCAN": ["0"]}}, "charge_transition_levels_eV": {"bare": "No deep level was found.", "passivated": "No deep level was found."}, "agreement_of_the_functionals": {"spread_of_the_binding_energy_at_mid-gap": "0.57 eV, or 6% of HSE06's binding energy", "all_give_the_reaction_with_the_elements_one_sign": true, "all_give_one_effect_on_the_gap": true}, "bare_at_mid-gap_in_HSE06": [{"charge": "0", "net_spin_moment_mu_B": 0, "atoms": [{"atom": "Si6", "bonds_angstrom": {"O185": 1.68, "Si18": 2.343, "Si144": 2.349, "Si16": 2.352}, "bond_angles_degrees": [105.8, 108.5, 108.7, 109.1, 110.8, 113.8], "iao_charge": 0.47, "iao_charge_in_the_clean_stack": 0.47}, {"atom": "Si144", "bonds_angstrom": {"O209": 1.627, "O206": 1.64, "O184": 1.64, "Si6": 2.349}, "bond_angles_degrees": [104.1, 108.6, 109.2, 110.1, 110.3, 114.3], "iao_charge": 1.45, "iao_charge_in_the_clean_stack": 1.45}], "distances_across_the_defect_angstrom": {"Si6–Si144": 2.35}, "largest_move_of_a_host_atom_angstrom": {"within 5 Å": 0.0, "beyond": 0.01}, "included_correction_for_periodic_images_eV": 0.0}], "passivated_in_HSE06": [{"charge": "0", "net_spin_moment_mu_B": 0, "atoms": [{"atom": "F259", "bonds_angstrom": {"Si6": 1.591}, "iao_charge": -0.53}, {"atom": "F260", "bonds_angstrom": {"Si144": 1.582}, "iao_charge": -0.54}, {"atom": "Si6", "bonds_angstrom": {"F259": 1.591, "O185": 1.641, "Si16": 2.33, "Si18": 2.369}, "bond_angles_degrees": [99.0, 103.8, 108.8, 112.1, 116.1, 116.8], "iao_charge": 1.12, "iao_charge_in_the_clean_stack": 0.47}, {"atom": "Si144", "bonds_angstrom": {"F260": 1.582, "O209": 1.6, "O184": 1.609, "O206": 1.633}, "bond_angles_degrees": [98.8, 107.5, 108.9, 109.5, 113.2, 118.8], "iao_charge": 1.88, "iao_charge_in_the_clean_stack": 1.45}], "distances_across_the_defect_angstrom": {"Si6–Si144": 3.91}, "new_bonds_angstrom": {"Si6–F259": 1.59, "Si144–F260": 1.58}, "broken_bonds_angstrom": {"Si6–Si144": 3.91}, "largest_move_of_a_host_atom_angstrom": {"within 5 Å": 1.44, "beyond": 0.24}, "included_correction_for_periodic_images_eV": 0.0, "near_atoms_angstrom": {"Si144": [0.96, -0.02, -0.78], "F259": [-1.12, 0.61, 0.65], "O206": [-0.07, -1.29, -0.7], "O209": [0.17, 1.25, -1.35], "O184": [1.77, 0.4, 0.54], "Si6": [-1.84, 0.03, 1.94], "F260": [2.01, -0.62, -1.81], "Si161": [-1.04, -1.87, -1.87], "O250": [-2.47, -1.14, -1.82], "Si170": [-0.4, 2.41, -2.3], "Si10": [2.75, 0.94, 1.75], "O185": [-3.26, -0.57, 1.37], "Si18": [-0.7, -1.69, 3.1], "O248": [-0.38, -1.62, -3.32], "H137": [3.22, -2.51, 0.5], "O218": [3.21, 1.55, -2.16], "Si16": [-1.97, 2.0, 3.19], "O226": [0.94, 0.32, -4.57], "O190": [4.79, -0.5, -1.13], "Si150": [4.57, 0.65, -2.26], "Si5": [-4.74, -1.11, 1.86], "O214": [3.33, -2.46, -3.95], "O212": [4.56, -0.09, -3.69]}}], "higher_forms_with_the_passivant": {"charge 0": {"r²SCAN": [{"eV_higher": 0.54, "net_spin_moment_mu_B": 0, "new_bonds_angstrom": {"Si6–F260": 1.62, "Si144–F259": 1.62}, "broken_bonds_angstrom": {"Si6–Si144": 3.33}}]}}, "run_times": ["r²SCAN relaxation in our DFT code, 20 runs (258 to 260 atoms): 66 to 665 s each on 16 vCPUs (AMD EPYC, Intel Xeon, Intel Xeon 6975P-C).", "search of the defect's forms with the learned potential PET-MAD, 6 runs (258 to 260 atoms): 255 to 459 s each on 16 vCPUs (AMD EPYC, Intel Xeon).", "r²SCAN single point with a search for lower states in our DFT code, 3 runs (258 to 260 atoms): 119 to 169 s each on 16 vCPUs (AMD EPYC, Intel Xeon).", "r²SCAN rough single points on the proposed forms in our DFT code, 10 runs (258 to 260 atoms): 19 to 389 s each on 16 vCPUs (AMD EPYC, Intel Xeon).", "relaxations with a learned potential, and not DFT, 8 runs (258 to 260 atoms): 5 to 11 s each on one shared H100.", "HSE06 relaxation in our DFT code, 6 runs (258 to 259 atoms): 15 to 30 s each on one H100.", "HSE06 single point with a search for lower states in our DFT code, 2 runs (258 atoms): 30 to 34 s each on one H200.", "HSE06 relaxation in our DFT code (258 atoms): 24 s on one H200.", "HISS single point with a search for lower states in our DFT code, 2 runs (258 atoms): 60 to 64 s each on one H200.", "TASK single point with a search for lower states in our DFT code, 2 runs (258 atoms): 103 to 136 s each on 16 vCPUs (AMD EPYC).", "HSE06 relaxation in our DFT code (260 atoms): 315 s on 16 vCPUs (AMD EPYC).", "HSE06 single point with a search for lower states in our DFT code (260 atoms): 798 s on 32 vCPUs (AMD EPYC).", "HISS single point with a search for lower states in our DFT code (260 atoms): 780 s on 32 vCPUs (AMD EPYC).", "r²SCAN relaxation in our DFT code, 7 runs (258 to 259 atoms): 11 to 20 s each on one H100.", "r²SCAN single point with a search for lower states in our DFT code, 2 runs (259 atoms): 11 to 12 s each on one H100.", "HSE06 single point with a search for lower states in our DFT code, 3 runs (259 atoms): 36 to 39 s each on one H100."]}